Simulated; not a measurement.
{"formula": "MgPdTeO6", "space_group": "P-31c", "property": "lattice thermal conductivity", "of": {"temperature_K": 300}, "method": {"name": "the phonons' Boltzmann equation with three-phonon, four-phonon and isotope scattering, and wave-like tunnelling between branches, on forces from r²SCAN", "program": "The DFT code, phono3py 4.13 and FourPhonon 1.3, with our own scripts for the force constants", "known_error": "In our test of r²SCAN near 300 K on 44 crystals that are bonded in three dimensions, it lay typically 13% above single crystals' measured values and 50% above polycrystals', and one in ten was off by a factor of 2."}, "notes": ["The conductivity is a mean over directions, for the perfect lattice as it is at 0 K, whether or not that survives to this temperature.", "The force constants were fitted to the forces in 78 randomly displaced supercells, with Born charges found by perturbation theory with r²SCAN.", "The strongest bonds set the cubic forces' share, which says little of a loosely held atom.", "The carriers' medians are weighted by the heat that each mode carries, and that of the free path needn't be the product of the other two. These medians follow whichever modes still carry the heat, so more scattering can raise them.", "The carriers' speed along a direction is only its part that way, and the figures that name no direction are of the mean.", "Branches are counted from the lowest at each wavevector.", "The phonons' mesh has 405 wavevectors, and a listed mode's share of the heat is that of all its equivalent wavevectors together. The modes nearest Γ also stand for the longer waves that the mesh misses, so their shares, and those of the lowest frequencies, depend on the mesh.", "Tunnelling between branches is in the conductivity, and is left out of the shares of the heat and of the medians.", "The crystal is taken as perfectly ordered, and any mixing of its elements on one kind of site, as in a solid solution, would usually lower the conductivity, and greatly if their masses differ widely.", "Wavevectors q are in the reciprocal axes of the conventional cell.", "The values leave out spin–orbit coupling.", "The remaining notes are on the crystal's structure and ground state.", "In our tests on compounds of Rh, Ir, Pd, Pt or Au with oxygen or a halogen, the gap in r²SCAN was typically 30 to 50% narrower than HSE06's, which may itself be too wide."], "structure": {"cell": {"a": 5.081, "c": 9.034}, "sites": [["Mg", "2b", 0, 0, 0], ["Pd", "2c", "1/3", "2/3", 0.25], ["Te", "2d", "2/3", "1/3", 0.25], ["O", "12i", 0.0089, 0.3551, 0.6326]], "relaxed_in": "r²SCAN", "starting_structure": "a calculated one from the Alexandria database"}, "values": {"conductivity_W_per_m_K": 17, "conductivity_by_axis_W_per_m_K": {"a": 22, "b": 22, "c": 6.1}, "isotopically_pure_conductivity_W_per_m_K": 17, "conductivity_in_100_nm_grains_W_per_m_K": 9.7, "conductivity_by_axis_within_one_100_nm_grain_W_per_m_K": {"a": 13, "b": 13, "c": 4.1}, "frequency_below_which_heat_is_carried_in_100_nm_grains_cm-1": {"50%": 116, "90%": 210}, "percent_of_heat_by_the_lowest_three_branches_in_100_nm_grains": 42, "lattice_thermal_diffusivity_mm2_per_s": 6.3, "isochoric_heat_capacity_MJ_per_m3_K": 2.64, "heat_carriers": {"median_free_path_nm": 56, "median_speed_km_per_s": 3.3, "median_lifetime_ps": 14, "percent_of_heat_capacity_that_carries_half_the_heat": 1.6}, "heat_carriers_along_the_best_direction": {"median_speed_km_per_s": 2.8, "median_lifetime_ps": 14, "percent_of_heat_capacity_that_carries_half_the_heat": 0.93}, "heat_carriers_along_the_worst_direction": {"median_speed_km_per_s": 2.1, "median_lifetime_ps": 14, "percent_of_heat_capacity_that_carries_half_the_heat": 0.75}, "frequency_below_which_heat_is_carried_cm-1": {"50%": 100, "90%": 176}, "percent_of_heat_by_frequency_cm-1": {"0 to 50": 17, "50 to 75": 21, "75 to 100": 12, "100 to 125": 18, "125 to 150": 13, "150 to 175": 8, "175 to 200": 5, "200 to 225": 1, "225 to 250": 1, "over 250": 4}, "percent_of_heat_by_branch": {"1": 10, "2": 28, "3": 16, "4": 7, "5": 15, "6": 9, "7 to 54": 16}, "modes_that_carry_the_most_heat": [{"branch": 2, "at": "q = (1/9, 0, 0)", "equivalent_wavevectors": 6, "frequency_cm-1": 35, "speed_km_per_s": 4.0, "lifetime_ps": 200, "percent_of_heat": 10.9}, {"branch": 3, "at": "q = (1/9, 0, 0)", "equivalent_wavevectors": 6, "frequency_cm-1": 61, "speed_km_per_s": 7.1, "lifetime_ps": 37, "percent_of_heat": 6.4}, {"branch": 3, "at": "q = (1/9, 0, 1/5)", "equivalent_wavevectors": 12, "frequency_cm-1": 69, "speed_km_per_s": 6.3, "lifetime_ps": 14, "percent_of_heat": 3.2}, {"branch": 2, "at": "q = (2/9, −1/9, 1/5)", "equivalent_wavevectors": 6, "frequency_cm-1": 65, "speed_km_per_s": 3.7, "lifetime_ps": 69, "percent_of_heat": 2.2}, {"branch": 5, "at": "q = (2/9, 0, 1/5)", "equivalent_wavevectors": 12, "frequency_cm-1": 120, "speed_km_per_s": 5.9, "lifetime_ps": 14, "percent_of_heat": 2.1}, {"branch": 1, "at": "q = (1/9, 0, 1/5)", "equivalent_wavevectors": 12, "frequency_cm-1": 37, "speed_km_per_s": 3.3, "lifetime_ps": 34, "percent_of_heat": 2.1}, {"branch": 2, "at": "q = (1/9, 0, 1/5)", "equivalent_wavevectors": 12, "frequency_cm-1": 41, "speed_km_per_s": 3.8, "lifetime_ps": 18, "percent_of_heat": 1.5}, {"branch": 5, "at": "q = (1/9, 1/9, 1/5)", "equivalent_wavevectors": 6, "frequency_cm-1": 107, "speed_km_per_s": 5.7, "lifetime_ps": 19, "percent_of_heat": 1.5}], "heat_capacity_weighted_anharmonic_linewidth_percent_of_frequency": 0.91, "cubic_forces_at_classical_thermal_displacements_percent_of_harmonic": 12, "four_phonon_percent_of_heat_carrying_phonons_scattering": 4, "tunnelling_percent_of_conductivity": 2}, "ground_state": {"method": "r²SCAN", "program": "dft", "energy_above_hull_meV_per_atom": 0, "magnetic_order": "none"}, "notes_on_the_results": {"notes": ["The conductivity would be 5% higher without four-phonon scattering, and 1% lower in the relaxation-time approximation.", "Our own correction for the longest sound waves, which phono3py's mesh samples poorly, gives 12% of the conductivity.", "The grains' walls are taken to scatter every phonon. The conductivity in grains includes 0.31 W/(m K) of tunnelling, which was calculated again with the walls' scattering added to the modes' widths. The values by axis within one grain include tunnelling.", "By the fitted force constants, the lowest optical mode at Γ is 83 cm⁻¹, moving the atoms mostly perpendicular to c, with 40% of its kinetic energy on Te, 34% on Pd and 26% on O; and the lowest mode of the waves that double the cell, at A, is 56 cm⁻¹, moving the atoms mostly perpendicular to c, with 37% of its kinetic energy on Te, 32% on Pd and 27% on O. A mode can be low because its atoms are heavy, so these shares needn't show which atom is held most loosely.", "A separate calculation of its harmonic spectrum, by frozen waves, found no imaginary mode at its own wavevectors."]}, "run_times": {"this_property": ["Drawing of randomly displaced supercells: 2 s on 4 vCPUs (AMD EPYC).", "r²SCAN single point, 66 runs: from 6 s (72 atoms, 6 k-points) to 24 s (90 atoms, 6 k-points) on 16 vCPUs, summing to 15 min.", "r²SCAN single point, 16 runs (54 atoms): from 16 s (6 k-points) to 26 s (2×2×2 k-mesh) on 4 vCPUs (AMD EPYC), summing to 5.7 min.", "r²SCAN DFPT permittivity and Born charges with their ground state (18 atoms, 75 k-points, further k-points of its own for the field's response): 27 s on 16 vCPUs (AMD EPYC).", "phono3py and FourPhonon, phonon Boltzmann transport with three-phonon scattering and randomly sampled four-phonon processes, after a fit of force constants to given forces (18 atoms, 405 three-phonon q-points): 4.7 min on 16 vCPUs (AMD EPYC).", "Together these used 5.7 vCPU-hours."]}}